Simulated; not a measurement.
{"formula": "Ca3ZrSi2O9", "space_group": "P2_1/c", "property": "point defect", "of": {"defect": "Co on Zr's site"}, "method": {"name": "HSE06 supercell at one k-point, with the atoms held where r²SCAN left them after a search in PBEsol, and corrected for its size", "program": "VASP 6.6.1, with our DFT code for the band gap and the permittivities, and pydefect 0.10.1 for the correction", "known_error": "Twelve levels of V to Ni in five semiconductors, none an oxide or halide, lay 0.2 eV too near the valence band on average and up to 0.75."}, "notes": ["Charges from +3 to −3 were calculated, in a supercell of 120 atoms whose images lie 12.6 Å apart. There, at one mean-value k-point, away from Γ, VASP relaxed 41 defect structures with PBEsol, and then, with r²SCAN, the best at each charge that the defect held. A relaxation stops, often at its first step in the second functional, once it is predicted to gain under 4 meV more in the first or 8 meV in the second, and that gain is counted. One that runs out of steps may have up to 50 meV left. The size correction (after Kumagai and Oba) uses a static permittivity of 10.1 to 12.6 by axis.", "The remaining notes are on the crystal's structure and ground state.", "The gap in r²SCAN is typically 20 to 30% too narrow, by our tests."], "caution": "Some of these results are doubtful; see the notes after them.", "values": {"stable_charges": null, "transition_levels": null}, "structure": {"cell": {"a": 7.374, "b": 10.181, "c": 10.425, "beta": 91.09}, "sites": [["Ca", "4e", 0.1183, 0.1721, 0.0883], ["Ca", "4e", 0.3646, 0.0788, 0.3871], ["Ca", "4e", 0.3732, 0.6955, 0.4003], ["Zr", "4e", 0.1228, 0.5643, 0.1149], ["Si", "4e", 0.1674, 0.6234, 0.6833], ["Si", "4e", 0.4017, 0.1352, 0.809], ["O", "4e", 0.0856, 0.0047, 0.2532], ["O", "4e", 0.095, 0.111, 0.511], ["O", "4e", 0.1063, 0.7363, 0.2436], ["O", "4e", 0.1418, 0.6191, 0.5308], ["O", "4e", 0.3061, 0.5002, 0.2631], ["O", "4e", 0.3425, 0.6083, 0.0154], ["O", "4e", 0.3557, 0.235, 0.2246], ["O", "4e", 0.3792, 0.1679, 0.9585], ["O", "4e", 0.3834, 0.6063, 0.7265]], "relaxed_in": "r²SCAN", "starting_structure": "a measured one from the Crystallography Open Database"}, "ground_state": {"method": "r²SCAN", "program": "our DFT code", "energy_above_hull_meV_per_atom": 0, "magnetic_order": "none"}, "notes_on_the_results": {"notes": ["VASP then ran HSE06 on eight of the defect's structures and on the perfect cell, with the atoms held. Those are the states that were stable in r²SCAN or might become so, with any other spin that lay lowest in PBEsol but that neither of the two could hold, and the hybrid hasn't tested any other charge. The valence-band top is the perfect cell's highest level, moved by r²SCAN's step from its k-point to the true top, and the gap of 6.3 eV is HSE06's by our DFT code.", "Its levels in HSE06 aren't settled, since not every run finished soundly.", "Counting from the valence-band top, the study from r²SCAN's energies, in the same gap, has (+3/+1) at 0.32 eV; (+1/0) at 1.39 eV; (0/−1) at 1.96 eV; (−1/−2) at 3.69 eV; (−2/−3) at 6.27 eV.", "These further numbers aren't settled. By HSE06's own states, at +2, 0, −1, −2 and −3, (+2/0) lies 0.90 eV above the valence-band top, (0/−1) lies 1.21 eV above the valence-band top and (−1/−2) lies 3.16 eV below the conduction-band bottom."]}, "run_times": {"this_property": ["Our DFT code, r²SCAN single point (60 atoms, 12 k-points): 11 s on 16 vCPUs (AMD EPYC).", "Our DFT code, HSE06 single point with band energies (60 atoms, 12 k-points, bands at 4 k-points): 5.7 min on 32 vCPUs (AMD EPYC).", "Our DFT code, r²SCAN single point with band energies (60 atoms, 36 k-points, bands at 4 k-points): 20 s on 16 vCPUs (AMD EPYC).", "Our DFT code, r²SCAN DFPT Γ-point phonons, permittivity and Born charges with their ground state (60 atoms, 12 k-points, further k-points of its own for the field's response): 5.7 min on 16 vCPUs (AMD EPYC).", "pydefect, finite-size charge corrections, 47 runs: 2 to 5 s each on 4 vCPUs, summing to 2.1 min.", "Its runs, timed or not, include those on the perfect crystal, and the semilocal search for the defect's structures."]}}